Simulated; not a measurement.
{"formula": "ZrIrSn", "space_group": "P-62c", "property": "a structure, formation energy and energy above competing phases from up to four learned potentials", "method": {"name": "a look by learned potentials, starting from the crystal as relaxed in r²SCAN", "program": "UPET 0.3.1; MACE 0.3.16; ASE 3.30", "run_in": "the learned potential PET-MAD", "as_run": ["Learned potentials relaxed the crystal again, with its symmetry kept, so the structure and all values here come from their relaxations and not from DFT's. They give no moments and no gap. This is PET-MAD's structure."], "in_general": "Up to four learned potentials, and not DFT, relax the crystal, its elements and its likeliest competing phases: PET-MAD 1.6 and PET-OMATPES, which learned r²SCAN, and PET-OMat and MACE-MPA-0, which learned PBE. The first that suits it gives the values. None has dispersion or tells magnetic orders apart. For nine in ten dense, nonmagnetic crystals, volume was within 1% of r²SCAN's, and energy above competing phases within 25 meV per atom. ASE relaxes each structure, and our own scripts compare their energies. A gas is taken as a solid, with a fixed correction to r²SCAN's gas in the potentials that learned that functional."}, "notes": ["potential | learned from | space group | volume (Å³ per atom) | formation energy (eV per atom) | height above the lowest mixture (meV per atom) | height above the formula's lowest other listed structure (meV per atom)", "Fixed settings of the potentials' relaxations of a crystal and its competing phases, unless a run says otherwise: BFGS moves the atoms and the cell together, in steps of up to 0.15 Å, until the forces are under 0.003 eV/Å or ten energies in a row lie within 0.04 meV per atom. It stops after 300 steps, or fewer in a cell of over 20 atoms, and has then settled only if its energy moved by under 2 meV per atom in the last fifth of those steps."], "caution": "Some of these results are doubtful; see the notes after them.", "structure": {"cell": {"a": 7.343, "c": 7.405}, "sites": [["Zr", "6h", 0.0185, 0.4045, 0.25], ["Ir", "2b", 0, 0, 0.25], ["Ir", "4f", "1/3", "2/3", 0.5385], ["Sn", "6g", 0.7299, 0, 0]], "relaxed_in": "r²SCAN", "starting_structure": "a calculated one from the Materials Project"}, "values": {"volume_in_a_learned_potential_at_its_own_relaxed_structure_in_Å³_per_atom": 19.19, "formation_energy_in_a_learned_potential_at_its_own_relaxed_structures_in_eV_per_atom": -0.833, "energy_above_competing_phases_in_a_learned_potential_at_its_own_relaxed_structures_in_meV_per_atom": 13}, "notes_on_the_results": {"notes": ["Learned potentials relaxed the crystal again, with its symmetry kept, so the structure and all values here come from their relaxations and not from DFT's. They give no moments and no gap. This is PET-MAD's structure.", "Relaxed ZrIrSn: space group P-62c, 18 atoms in the primitive cell, 19.19 Å³ per atom, 11.60 g/cm³", "{\"group\": \"P-62c\", \"cell\": {\"a\": 7.332, \"c\": 7.42}, \"sites\": [[\"Zr\", \"6h\", 0.0195, 0.4051, 0.25], [\"Ir\", \"2b\", 0, 0, 0.25], [\"Ir\", \"4f\", \"1/3\", \"2/3\", 0.5388], [\"Sn\", \"6g\", 0.7303, 0, 0]]}", "Neighbours: Zr has 5 Ir (2 at 2.84, 1 at 2.90 and 2 at 3.03 Å), 6 Sn (2 at 3.08, 2 at 3.10 and 2 at 3.23 Å) and 4 Zr (2 at 3.70 and 2 at 3.72 Å). Ir1 has 6 Sn at 2.71 Å and 3 Zr at 2.90 Å. Ir2 has 3 Sn at 2.72 Å, 6 Zr (3 at 2.84 and 3 at 3.03 Å) and 1 Ir at 3.13 Å. Sn has 4 Ir (2 at 2.71 and 2 at 2.72 Å) and 6 Zr (2 at 3.08, 2 at 3.10 and 2 at 3.23 Å). The shortest Sn–Sn distance is 3.42 Å.", "PET-MAD | r²SCAN | P-62c | 19.19 | −0.833 | −163 | 13", "PET-OMATPES | r²SCAN | P-62c | 19.26 | −0.841 | −156 | 32", "PET-OMat | PBE | P-62c | 19.49 | −0.754 | −116 | −22", "MACE-MPA-0 | PBE | P-62c | 19.44 | −0.746 | −139 | 24", "Each potential's energies are on its own scale. It relaxed the elements too, and the listed phases that were likeliest to compete: 10 compounds of other formulas and 2 other structures of this formula. In PET-MAD the energy above these competing phases is 13 meV per atom, which is the height above the lowest other listed structure.", "In PET-MAD and PET-OMat, the lowest mixture is 43% ZrSn₂ (from the Materials Project, space group Fddd), 38% Zr₂Ir₅Sn (structure by analogy, space group Pbam) and 19% ZrIr (from the Materials Project, space group Cmcm), by atoms. In PET-OMATPES, it is 50% ZrIr (from the Materials Project, space group Cmcm), 25% IrSn₂ (from the Materials Project, space group Fm-3m) and 25% ZrSn₂ (from the Materials Project, space group Fddd), by atoms. In MACE-MPA-0, it is 50% ZrIr (space group Cmcm), 25% IrSn₂ (from the Materials Project, space group Fm-3m) and 25% ZrSn₂ (from the Materials Project, space group Fddd), by atoms. In PET-MAD, PET-OMATPES and MACE-MPA-0, the formula's lowest other listed structure is ZrIrSn (structure by analogy, space group F-43m). In PET-OMat, it is ZrIrSn (from the Materials Project, space group P-62m).", "The two that learned PBE differ by over 40 meV per atom in a height, although their atoms are arranged alike, so at least one of them is far off here.", "Relaxing the crystal took 10 steps in PET-MAD, 4 steps in PET-OMATPES (from PET-MAD's result), 9 steps in PET-OMat and 12 steps in MACE-MPA-0."]}, "run_times": {"this_calculation": ["The learned potentials MACE-MPA-0, PET-MAD, PET-OMat and PET-OMATPES, relaxation in each, 18 runs: from 18 s (2 atoms) to 36 s (8 atoms) on 4 vCPUs, summing to 8.0 min."]}}